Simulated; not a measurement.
{"formula": "AgMn3Cr8S16", "space_group": "R3m", "property": "surface energy and work function", "of": {"face": "(1 0 -1 4)", "terminations": ["4 S, with 4 Cr at 0.12 Å, 4 S at 0.23 Å and 2 Mn at 1.38 Å beneath it as cut", "AgMn, with 4 S at 1.16 Å and Cr4S4 at 1.33 Å beneath it as cut"]}, "method": {"name": "r²SCAN on a slab", "program": "dft", "known_error": "In our r²SCAN tests on four faces of Fe and Ni, work functions were 0.25 to 1.0 eV too low, and Fe's mean surface energy matched measurement; other magnets' are untested."}, "notes": ["The slab was started in the crystal's magnetic order, and no other was tried at the face.", "The surface stress is rough: in our test on one face of a metal, it went from 0.8 to 1.9 N/m with the mesh and the thickness.", "The moments are sizes, for each element's outermost atoms, however deep those lie. Each is within a sphere whose radius is about 0.4 of its atom's shortest bond, so a change in that bond at the face changes the value by that alone.", "The cut breaks 7.8 Cr–S (2.42 to 2.45 Å), 1.9 Ag–S (2.45 Å) and 1.9 Mn–S (2.36 to 2.38 Å) bonds per nm², for the two new faces together.", "The slab's two sides differ, so its energy and stress are their means, and any pair of numbers is in the order of the terminations.", "The slab is bare and stoichiometric. A learned potential (PET-OMat) chose its cut and starting positions, from which r²SCAN relaxed it, with its middle held. A reconstruction may have been missed, and no other thickness was tried.", "The remaining notes are on the crystal's structure and ground state.", "Without a U, r²SCAN can turn an insulating sulfide or selenide with moments into a metal, as r²SCAN did GaV₄S₈ in our tests, though most such metals had no gap in HSE06 either.", "r²SCAN can give a metal moments that are too large, or that the real one lacks, and can choose the wrong order."], "caution": "Some of these results are doubtful; see the notes after them.", "values": {"mean_surface_energy_J_per_m2": 0.74, "work_function_eV": [5.71, 4.62], "mean_tensile_surface_stress_averaged_over_directions_N_per_m": 0.4, "outer_atoms_move_out_from_slab_middle_A": [{"S": -0.12}, {"Mn": -1.21, "Ag": -0.44}], "moment_within_spheres_of_topmost_atoms_μB": [{"Cr": 2.69, "Mn": 3.97}, {"Cr": 2.83, "Mn": 4.22}], "their_moment_within_spheres_in_the_crystal_μB": [{"Cr": 2.83, "Mn": 4.11}, {"Cr": 2.84, "Mn": 4.08}]}, "structure": {"cell": {"a": 7.162, "c": 35.079}, "sites": [["Ag", "3a", 0, 0, 0.0001], ["Mn", "3a", 0, 0, 0.1252], ["Mn", "3a", 0, 0, 0.5006], ["Mn", "3a", 0, 0, 0.6257], ["Cr", "3a", 0, 0, 0.3141], ["Cr", "3a", 0, 0, 0.8126], ["Cr", "9b", 0.1651, 0.8349, 0.3961], ["Cr", "9b", 0.1661, 0.8339, 0.8961], ["S", "3a", 0, 0, 0.1931], ["S", "3a", 0, 0, 0.4332], ["S", "3a", 0, 0, 0.6935], ["S", "3a", 0, 0, 0.9302], ["S", "9b", 0.1522, 0.8478, 0.2695], ["S", "9b", 0.1524, 0.8476, 0.7695], ["S", "9b", 0.181, 0.819, 0.5227], ["S", "9b", 0.1853, 0.8147, 0.0241]], "relaxed_in": "r²SCAN", "starting_structure": "a guess, made by putting other elements into another crystal's structure, and relaxing or resizing it with learned potentials", "slab": {"atoms": 84, "thickness_A": 15.2, "surface_cell": {"a": 7.16, "b": 14.32, "gamma": 90.0}}}, "ground_state": {"method": "r²SCAN", "program": "dft", "energy_above_hull_meV_per_atom": 0, "magnetic_order": "ferromagnetic"}, "notes_on_the_results": {"notes": ["Relaxing forms new Mn–S bonds of 2.59 Å in place of severed ones.", "It moves Mn atoms by up to 1.8 Å, so the values are of a face that has rearranged, and may no longer end as it was cut.", "Another cut of this face gives 0.76 J/m², as the mean of its two sides.", "The remaining notes are on the crystal's structure and ground state.", "The Mn ions lie on a symmetry axis and, by a rough count from the net moment, may have their d level partly filled, and no run started from a Jahn–Teller distortion that alternates from ion to ion. So r²SCAN could have missed a gap that needs such a distortion, or an order of the orbitals or charges.", "The ground state's Fermi level lies about 0.2 eV below a gap of about 1.1 eV, with 1 hole between them for every 28 atoms."]}, "run_times": {"this_property": ["The learned potential PET-OMat, first guess at the structure, which DFT may not use (28 atoms): 8 s on 4 vCPUs (Intel Xeon).", "The learned potential PET-OMat, screening and relaxations of candidate slabs, 4 runs: from 75 s (at most 96 atoms, 1 face) to 5.5 min (at most 96 atoms, 9 faces) on 16 vCPUs (AMD EPYC), summing to 14 min.", "r²SCAN relaxation in a fixed cell, 7 runs (spin-polarised, cell with vacuum): from 78 s (28 atoms, 36 k-points, 5 steps) to 10 min (84 atoms, 18 k-points, 10 steps) on 16 vCPUs, summing to 34 min.", "r²SCAN single point, 11 runs (spin-polarised): from 24 s (28 atoms, 64 k-points, cell with vacuum) to 13 min (56 atoms, 40 k-points, cell with vacuum) on 16 vCPUs, summing to 56 min.", "r²SCAN single point (56 atoms, 240 k-points, spin-polarised): 3.9 min on 32 vCPUs (AMD EPYC).", "r²SCAN single point with band energies (56 atoms, 40 k-points, bands at 17 k-points, spin-polarised, cell with vacuum): 8.6 min on 16 vCPUs (Intel Xeon).", "Together these used 32 vCPU-hours.", "These runs were for 7 cuts of its faces together."]}}